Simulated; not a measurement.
{"formula": "CePO4", "space_group": "P2_1/c", "property": "the elastic constants, and the bulk, shear and Young's moduli", "method": {"name": "small strains, starting from the crystal as relaxed in rVV10", "program": "VASP 6.6.1", "run_in": "rVV10", "as_run": ["VASP strained the relaxed crystal, in rVV10."], "in_general": "The cell is strained slightly along each independent direction, its atoms are relaxed, and the elastic constants are read from the stresses, in the ground state's own method and magnetic order. The moduli are Hill's means for a dense polycrystal at 0 K. They say how a perfect crystal gives at first, and nothing of when it yields or breaks. Our DFT code, VASP or ABINIT gives the forces and stresses, and our own scripts fit the constants to them. Outside our DFT code they also relax the atoms, and they correct VASP's stress for its cutoff."}, "notes": ["VASP strained the relaxed crystal, in rVV10."], "values": {"bulk_modulus_in_GPa": null, "shear_modulus_in_GPa": null, "Young's_modulus_in_GPa": null}, "structure": {"cell": {"a": 6.545, "b": 7.087, "c": 8.29, "beta": 126.47}, "sites": [["Ce", "4e", 0.1823, 0.159, 0.2829], ["P", "4e", 0.3084, 0.6631, 0.1956], ["O", "4e", 0.1165, 0.6676, 0.6172], ["O", "4e", 0.193, 0.5062, 0.2505], ["O", "4e", 0.3323, 0.6061, 0.0257], ["O", "4e", 0.4153, 0.2134, 0.1264]], "relaxed_in": "rVV10", "starting_structure": "a measured one from the Crystallography Open Database"}, "notes_on_the_results": {"notes": ["Stiffness: no result. A strained cell's calculation didn't finish."]}, "run_times": {"this_calculation": ["The learned potential PET-OMat, finite-difference Hessian to precondition DFT's relaxation, 5 runs (24 atoms): 14 to 23 s each on 4 vCPUs (AMD EPYC), summing to 82 s.", "VASP, rVV10 relaxation in a fixed cell for the elastic constants, 4 runs (24 atoms, 448 k-points, spin-polarised): from 1.7 h to 2.4 h (both of those: 4 steps) on 32 vCPUs, summing to 8.4 h.", "VASP, rVV10 relaxation in a fixed cell for the elastic constants, unfinished (24 atoms, 448 k-points, spin-polarised): 5.0 h on 32 vCPUs (AMD EPYC).", "Together these used 428 vCPU-hours."]}}